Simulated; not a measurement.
{"formula": "Ag2PbGeS4", "space_group": "Ama2", "property": "Seebeck coefficient against doping and temperature", "of": {"carriers": "holes"}, "method": {"name": "Boltzmann equation at a constant relaxation time, on HSE06's bands with spin–orbit coupling, as our own script fitted them to its levels and r²SCAN's", "program": "The DFT code and BoltzTraP2 26.3.1", "known_error": "In our only tests with gaps over 1 eV in r²SCAN, on three oxides and TiCoSb, whose gaps reach 2.2 eV, it fell short of all 14 measured coefficients, typically by a third."}, "notes": ["BoltzTraP2 interpolated the bands from 360 k-points that symmetry leaves distinct, and misses further points near the edges by about 1 meV.", "Each mass is that of one parabolic band with as many holes and the same conductivity or Seebeck coefficient.", "The values without an axis are for grains of all orientations side by side.", "While one sign of carrier conducts, the coefficient depends on how the relaxation time changes with energy, and not on its length. The second set of values has scattering in proportion to the density of states, which in doped crystals missed measurements by more, nearly always falling short, and sometimes had the wrong sign.", "The highest power factor is sought among the dopings of 10¹⁷ to 10²¹ per cm³ that give the coefficient the carriers' own sign, and leave the Fermi level within 0.5 eV of the gap.", "Doping only moves the Fermi level in the static crystal's bands, which is crude at 10²¹ per cm³. Phonon drag and polarons are left out, and whether the crystal can be so doped or so heated isn't calculated.", "The remaining notes are on the crystal's structure and ground state.", "r²SCAN puts Cu's and Ag's filled d levels too high, so such a compound's gap is typically 0.6 to 1.1 eV too narrow, and can close.", "With spin–orbit coupling a gap in r²SCAN is usually too narrow, so it needn't be nearer the real one than the gap without."], "caution": "Some of these results are doubtful; see the notes after them.", "values": {"net_doping_per_cm3": [1e+18, 1e+19, 1e+20, 1e+21], "seebeck_coefficient_microvolt_per_K": {"300 K": [548, 352, 167, 44], "600 K": [638, 440, 246, 91], "900 K": [694, 496, 300, 127]}, "seebeck_coefficient_with_scattering_by_density_of_states_microvolt_per_K": {"300 K": [478, 285, 119, 5], "600 K": [576, 379, 188, 32], "900 K": [631, 433, 238, 68]}, "seebeck_coefficient_by_axis_microvolt_per_K": {"a": {"300 K": [524, 327, 141, -16], "600 K": [597, 399, 204, 60], "900 K": [664, 466, 273, 141]}, "b": {"300 K": [557, 361, 176, 56], "600 K": [652, 454, 261, 105], "900 K": [708, 510, 314, 137]}, "c": {"300 K": [547, 350, 166, 38], "600 K": [633, 435, 241, 80], "900 K": [685, 487, 291, 115]}}, "conductivity_over_relaxation_time_1e18_per_ohm_m_s": {"300 K": [0.031, 0.31, 2.9, 20], "600 K": [0.026, 0.26, 2.5, 18], "900 K": [0.021, 0.21, 2.0, 16]}, "conductivity_over_relaxation_time_by_axis_1e18_per_ohm_m_s": {"a": {"300 K": [0.011, 0.11, 0.93, 2.5], "600 K": [0.007, 0.069, 0.63, 2.7], "900 K": [0.0048, 0.048, 0.45, 2.8]}, "b": {"300 K": [0.034, 0.34, 3.4, 28], "600 K": [0.032, 0.31, 3.1, 26], "900 K": [0.028, 0.28, 2.7, 24]}, "c": {"300 K": [0.047, 0.47, 4.5, 29], "600 K": [0.038, 0.38, 3.7, 26], "900 K": [0.031, 0.3, 3.0, 22]}}, "undoped_seebeck_coefficient_microvolt_per_K": {"900 K": -35}, "undoped_seebeck_coefficient_with_scattering_by_density_of_states_microvolt_per_K": {"900 K": -3}, "undoped_seebeck_coefficient_by_axis_microvolt_per_K": {"a": {"900 K": -840}, "b": {"900 K": -25}, "c": {"900 K": 465}}, "undoped_conductivity_over_relaxation_time_1e18_per_ohm_m_s": {"900 K": 9.3e-05}, "undoped_conductivity_over_relaxation_time_by_axis_1e18_per_ohm_m_s": {"a": {"900 K": 6.1e-05}, "b": {"900 K": 0.00012}, "c": {"900 K": 9.5e-05}}, "undoped_carriers_of_each_sign_per_cm3": {"900 K": 2200000000000000.0}, "fermi_level_below_the_valence_band_top_eV": {"300 K": [-0.1, -0.03, 0.04, 0.2], "600 K": [-0.26, -0.14, -0.01, 0.18], "900 K": [-0.44, -0.26, -0.08, 0.15]}, "conductivity_mass_in_electron_masses": {"300 K": [0.92, 0.92, 0.96, 1.4], "600 K": [1.1, 1.1, 1.1, 1.6], "900 K": [1.3, 1.3, 1.4, 1.7]}, "seebeck_mass_in_electron_masses": {"300 K": [1.5, 1.5, 1.5, 1.5], "600 K": [1.5, 1.5, 1.5, 1.6], "900 K": [1.6, 1.6, 1.6, 1.6]}, "highest_power_factor_over_relaxation_time_1e10_W_per_m_K2_s": {"300 K": 8.3, "600 K": 18, "900 K": 28}, "doping_at_that_power_factor_per_cm3": {"300 K": 1e+20, "600 K": 3e+20, "900 K": 6e+20}, "seebeck_coefficient_at_that_power_factor_microvolt_per_K": {"300 K": 153, "600 K": 158, "900 K": 163}, "gap_of_these_bands_eV": 1.84}, "structure": {"cell": {"a": 10.184, "b": 10.399, "c": 6.887}, "sites": [["Ag", "8c", 0.099, 0.117, 0], ["Pb", "4a", 0, 0, 0.484], ["Ge", "4b", 0.25, 0.2986, 0.4461], ["S", "4b", 0.25, 0.1172, 0.6148], ["S", "4b", 0.25, 0.4599, 0.6574], ["S", "8c", 0.0692, 0.3025, 0.2628]], "relaxed_in": "r²SCAN", "starting_structure": "a calculated one from the Materials Project"}, "ground_state": {"method": "r²SCAN", "program": "dft", "energy_above_hull_meV_per_atom": 0, "magnetic_order": "none"}, "notes_on_the_results": {"notes": ["The bands are r²SCAN's, corrected by a fit to HSE06's own levels at 37 k-points. Near the edges the fit misses a point that is left out of it by about 4 meV, on average.", "The bands have a gap of 1.84 eV, against a gap of 1.31 eV in r²SCAN with spin–orbit coupling.", "Within 0.3 eV of their top, the valence bands have maxima at the zone-boundary point k = (0.5, 1, 0) (one valley, shared by 2 bands) and at the zone-boundary point k = (0, 0.5, 0.5) (2 valleys, in one spin–orbit branch, 0.27 eV lower). Here k is in the reciprocal axes of the conventional cell. Near the valence band's top the fit misses one of HSE06's own levels by 29 meV, so a valley there may be only the fit's, and the holes' masses and coefficients may be well off. Valleys with a barrier of under 15 meV between them count as one. Where the coupling parts the spins, a valley that is named for a point may lie beside it.", "The undoped values hang on the gap, and the coefficient above all on the assumption that electrons and holes have the same relaxation time. At 900 K they hold only for a perfect crystal, since a real one's defects can outnumber so few carriers. At 900 K the coefficient can be tens of μV/K off, since the sums count no state over 18 kT from the Fermi level. At 300 and 600 K the gap is too wide for the sums to give them."]}, "run_times": {"this_property": ["r²SCAN+SOC single point with band energies, 10 runs (16 atoms, 32 k-points): from 18 s (bands at 10 k-points) to 2.1 min (bands at 36 k-points) on 16 vCPUs, summing to 8.5 min.", "Gaussian-process model of a hybrid's correction to the bands, 3 runs: 2 to 4 s each on 4 vCPUs (AMD EPYC), summing to 8 s.", "HSE06+SOC single point with band energies, 4 runs (16 atoms, 16 k-points, light settings): from 1.8 min (bands at 6 k-points) to 2.8 min (bands at 9 k-points) on 32 vCPUs (AMD EPYC), summing to 9.1 min.", "BoltzTraP2, band interpolation and Boltzmann transport (16 atoms, 20 bands, 360 irreducible k-points): 15 s on 4 vCPUs (AMD EPYC).", "BoltzTraP2, band interpolation and search for valleys (16 atoms, 20 bands, 360 irreducible k-points): 10 s on 4 vCPUs (AMD EPYC).", "Together these used 7.2 vCPU-hours."]}}